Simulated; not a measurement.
{"property": "capture of carriers at a defect's level", "host": "rutile SnO₂", "formula": "SnO2", "space_group": "P4_2/mnm", "defect": "N on a site of O", "symbol": "N_O", "level": "(+5/+4)", "series": ["Capture at the levels of N_O in rutile SnO₂", "Capture at the (+5/+4) level of N_O in rutile SnO₂, alone and with a neighbouring defect", "Capture at the (+5/+4) level of defects on a site of O in rutile SnO₂", "Capture at the (+5/+4) level of N on an anion's site, in several hosts"], "method": "Every value is calculated by DFT, and not measured, in our plane-wave PAW DFT code. Each is under its method's name: the screened hybrid HSE06; DD-r²SCAN, which is r²SCAN with a share of 1/ε∞ = 0.243 of unscreened exact exchange; the middle-range hybrid HISS; or plain r²SCAN, whose gap is too narrow. The cell has 120 sites, on r²SCAN's lattice, with one mean-value k-point and smooth cutoffs centred on 510 eV (HSE06 and HISS) and 540 eV (DD-r²SCAN and r²SCAN). Each charge's start came from a search of many sites, shapes and spins in r²SCAN and HSE06, on an earlier build. HSE06 relaxed those starts. To find two states that a downhill path joins, one charge's structure is then given the other charge and relaxed. Each method relaxed both states at those spins, and followed each along the line through the minima, with closed shells kept unpolarised. Lower electronic states were searched for at both minima's structures, and not at the other points. The points take a looser SCF tolerance than the default, which moved a test's energy by under 0.2 meV. Where the carrier leaves its orbital on the defect, the difference of the two curves is extended as a straight line. Levels have Kumagai and Oba's correction (Phys. Rev. B 89, 195205), and count from that method's own band edges. The ions beyond the cell are added, as a second vibration that a point charge displaces, to the relaxation energies, Huang–Rhys factors, light, barriers and cross-sections. Cross-sections follow Alkauskas, Yan and Van de Walle (Phys. Rev. B 90, 075202), on each method's anharmonic curves. All take HSE06's electron–phonon coupling with the bands within 26 meV of the edge, uncorrected for the cell's charge, and a point charge's Sommerfeld factor at HSE06's harmonic mean mass. That analysis is by our own code. There is no spin–orbit coupling, dispersion term, vibrational entropy or narrowing of the gap by vibrations.", "lab_check": {"result": "This kind missed most of the marks that were set before it was compared with measurements. Only its levels passed. The figures are HSE06's, mostly for Si, Ge and GaN, and no gate oxide or silicon nitride was checked.", "levels": "Passed in HSE06 and DD-r²SCAN, and missed in the other two. 55 of 57 were found, and missed by 0.13 eV on average (10% of the gap), and by up to 0.67. DD-r²SCAN's missed by 0.13, HISS's by 0.18 and r²SCAN's by 0.28. Differences within a host missed by 0.14 eV, which is 90% of their mean size, though those over 0.2 eV had the right sign in 93% of pairs. The only three in oxides (Ga₂O₃ and ZnO) were all about 0.4 eV too shallow (34 to 71% of their depth). HSE06's gaps of GaN and AlN are 8% too narrow, and the other hybrids' 5 to 16% too wide. Oxides' gaps may be further off.", "relaxation_energies": "Missed. 20 were too large by 0.17 eV on average (53% of the measured mean), as an offset and not a factor, and the other hybrids' were larger still. In GaN about 0.07 eV of that comes from how the measured ones are defined. Changes within a host were good to 28%, and those over 0.1 eV had the right sign in 96% of pairs. Ten phonon energies were 37% too low, largely as they leave out the ions beyond the cell.", "light": "Missed. All 16 energies were too low, by 0.45 eV on average (17%; DD-r²SCAN's missed by 12% and HISS's by 11%) and by up to 1.3 in ZnO, though changes over 0.2 eV within a host all had the right sign. Ten widths in GaN were within 11% on average, but their order was unreliable.", "cross_sections": "Missed badly. 30 of 44 got a value. The 16 that release under three times their relaxation energy were off by a median factor of 10, and by up to 10⁵. The other 14 were off by a median factor of about 6,000, and by up to 10¹⁰ or more, nearly all too low, as were all 7 at attractive centres.", "barriers": "Missed. The cross-sections' own had a value for only 11, which missed by 0.02 eV on average, or as much as their size. Of the 16 classical barriers on the curves, 8 were under 0.1 eV, and the rest were 0.12 to 2.3 eV. So a high barrier or a small cross-section here doesn't show that the real capture is slow."}, "known_error": "A random sample, of 69 levels of 25 defects, was repeated in HSE06 in a cell about twice as large, at one k-point. In gaps over 2 eV the levels moved by 0.3% of the gap on average, the relaxation energies by 1.5% of their mean and the barriers by 5% of theirs. In narrower gaps those were 1.3%, 7% and 27%, the last mostly in a few cases. Cross-sections typically moved under twofold, but at worst by over 10⁵ (in Ge). By the later, fuller set of those repeats, about one in nine distances between the minima, and one in seven Huang–Rhys factors, moved by 10% or more. Searching 26 crossings in all coordinates changed their barriers by about 20% of their mean, and lowered 5 by over 0.1 eV. In a small cell, VASP's HSE06 repeated 172 sums of the two relaxation energies to 0.3% of their mean in the wider gaps, and to 0.5% in the narrower. In one more it ended in another electronic state, and was 55% higher. A barrier that rests on an extended curve is rough. Searching 61 defects again, with three times the random moves, found a lower state at 7 of their 183 stable charges (4%).", "definitions": "Q is the mass-weighted distance along the straight line from the higher charge's minimum (x = 0) to the lower's (x = 1). A charge's relaxation energy is its energy at the other's structure above its own minimum. Its phonon energy is from the cell's curvature along Q about that minimum, and its Huang–Rhys factor counts the phonons in its relaxation. A barrier on the curves is the least classical energy at which the two states meet, with the carrier at its band's edge. Tunnelling or a crossing off the line can make a real activation energy far lower, and a repulsive centre's field adds to it. Marcus's is (released − λ)²/4λ, for the mean relaxation energy λ, where the two are within twofold. A capture is inverted if it releases more than the final charge's relaxation energy. Light's energies are vertical ones, between the level and that band's edge. They're given where they lie in the gap and both charges keep the carrier on the defect, and don't show that it glows. A width is at half height, for a Gaussian. It takes one vibration along the line for all those in the cell, and so is narrower than they would give wherever soft and stiff ones both take part. A cross-section is for direct capture by many phonons alone, into one final structure, and is the coefficient over √(3kT/m), with the density-of-states mass. It leaves out capture through excited or hydrogen-like states, other vibrations, Auger capture and light, so a real one can be far larger. The carrier is taken to be in its band, though many oxides trap holes by themselves. A host's atom between the sites, with an empty site beside it, has sometimes just swung aside by about 1 Å, with its bonds whole. A small v is a vacancy.", "notes_with_values_in_HSE06_unless_they_name_another_method": ["Some of these results are doubtful; see the notes after them."], "band_gap_eV": {"HSE06": 2.86, "DD-r²SCAN": 3.99, "HISS": 4.05, "r²SCAN": 1.78}, "level_above_valence_band_eV": {"HSE06": 0.33, "DD-r²SCAN": 0.66, "HISS": 0.79, "r²SCAN": -0.56}, "distance_between_the_minima_u½Å": {"HSE06": 4.07, "DD-r²SCAN": 3.81, "HISS": 3.82, "r²SCAN": 4.1}, "longest_move_of_an_atom_Å": {"HSE06": 0.24, "DD-r²SCAN": 0.21, "HISS": 0.22, "r²SCAN": 0.26}, "part_of_each_relaxation_energy_from_ions_beyond_the_cell_eV": 0.28, "states": [{"charge": 5, "net_spin_μB": 0, "structure_in_HSE06": "One N lies between the sites, with 2 O at 1.24 to 1.27 Å. A 3-fold site of O is empty, 1.98 Å from the N.", "relaxation_is_a_rough_one_from_an_extended_curve_in": "r²SCAN", "relaxation_energy_eV": {"HSE06": 1.54, "DD-r²SCAN": 1.61, "HISS": 1.72, "r²SCAN": 1.22}, "phonon_energy_meV": {"HSE06": 26, "DD-r²SCAN": 28, "HISS": 29, "r²SCAN": 23}, "Huang_Rhys_factor": {"HSE06": 53.0, "DD-r²SCAN": 50.0, "HISS": 53.0, "r²SCAN": 45.0}}, {"charge": 4, "net_spin_μB": 1, "structure_in_HSE06": "One N lies between the sites, with 2 O at 1.34 to 1.36 Å and 1 Sn at 2.42 Å. A 3-fold site of O is empty, 1.85 Å from the N.", "relaxation_energy_eV": {"HSE06": 1.62, "DD-r²SCAN": 1.71, "HISS": 1.77, "r²SCAN": 1.43}, "phonon_energy_meV": {"HSE06": 28, "DD-r²SCAN": 30, "HISS": 30, "r²SCAN": 26}, "Huang_Rhys_factor": {"HSE06": 52.0, "DD-r²SCAN": 52.0, "HISS": 53.0, "r²SCAN": 48.0}}], "electron_capture": {"reaction": "N_O(+5) + e⁻ → N_O(+4)", "centre": "attractive", "energy_released_eV": {"HSE06": 2.53, "DD-r²SCAN": 3.33, "HISS": 3.26, "r²SCAN": 2.34}, "barrier_rests_on_an_extended_curve_in": "HSE06, DD-r²SCAN, HISS and r²SCAN", "Marcus's_barrier_eV": {"HSE06": 0.14, "DD-r²SCAN": 0.42, "HISS": 0.33, "r²SCAN": 0.19}, "emitted_light_eV": {"HSE06": 0.91, "DD-r²SCAN": 1.63, "HISS": 1.49, "r²SCAN": 0.91}, "its_width_at_0_K_eV": {"HSE06": 0.52, "DD-r²SCAN": 0.58, "HISS": 0.59}, "doubts_on_the_cross_section": "An attractive centre often captures much faster through its hydrogen-like states.", "direct_multiphonon_cross_section_at_300_K_cm²": {"HSE06": 2.9e-17, "DD-r²SCAN": 2.6e-20, "HISS": 1.7e-19, "r²SCAN": 5.5e-17}, "its_range_among_the_hybrids_in_decades": 3.0, "in_HSE06": {"coupling_eV_per_u½Å": 0.0021, "coupling_taken_at": "N_O(+4)", "Sommerfeld_factor_at_300_K": 35.0, "coefficient_at_300_K_cm³_per_s": 7.1e-10, "cross_section_cm²": {"150 K": 1.4e-17, "450 K": 5.2e-17}, "its_activation_energy_near_300_K_eV": 0.04}}, "hole_capture": {"reaction": "N_O(+4) + h⁺ → N_O(+5)", "centre": "repulsive", "energy_released_eV": {"HSE06": 0.33, "DD-r²SCAN": 0.66, "HISS": 0.79, "r²SCAN": -0.56}, "Marcus's_barrier_eV": {"HSE06": 0.25, "DD-r²SCAN": 0.15, "HISS": 0.13, "r²SCAN": 0.67}, "absorbed_light_that_frees_the_carrier_eV": {"HSE06": 1.95, "DD-r²SCAN": 2.36, "HISS": 2.56, "r²SCAN": 0.87}, "doubts_on_the_cross_section": "A point charge overstates the repulsion of so heavy or weakly screened a carrier.", "direct_multiphonon_cross_section_at_300_K_cm²": {"HSE06": "under 1e-24", "DD-r²SCAN": "under 1e-24", "HISS": "under 1e-24", "r²SCAN": "under 1e-24"}, "in_HSE06": {"coupling_eV_per_u½Å": 0.0079, "coupling_taken_at": "N_O(+5)", "Sommerfeld_factor_at_300_K": 9.3e-11}}, "agreement_between_methods": {"the_level_lies": {"in the gap's lower half": "HSE06, DD-r²SCAN and HISS", "outside the gap": "r²SCAN"}, "the_lower_barrier_on_the_curves_is": {"the electron's": "HSE06 and r²SCAN", "the hole's": "DD-r²SCAN and HISS"}, "the_electron's_capture_is": {"inverted": "HSE06, DD-r²SCAN, HISS and r²SCAN"}, "the_hole's_capture_is": {"not inverted": "HSE06, DD-r²SCAN, HISS and r²SCAN"}, "range_of_λ_among_the_hybrids_as_percent_of_its_mean": 10}, "atoms_in_HSE06": {"orbital_that_takes_the_carrier": "By Löwdin's projections at x = 0.5 and one k-point, which can make like atoms differ, it has 51% on N1 (mostly p), 18% on O1 (mostly p) and 12% on O2 (mostly p), and 1% on the half of the atoms that is furthest from the defect.", "bonds_and_near_distances_that_change_most_Å_from_+5_to_+4": ["Sn3–N1 2.812 → 2.421", "O1–Sn3 2.614 → 2.376", "Sn5–O1 2.556 → 2.331", "O1–N1 1.243 → 1.360", "Sn4–O4 2.175 → 2.096", "O2–N1 1.270 → 1.344"], "columns": "atom | place at x = 0, in Å from the defect's middle | move to x = 1, in Å | moments at x = 0 and 1, in μB | Bader charges likewise", "nearest_atoms": ["N1 | -0.89 0.32 0.30 | 0.11 -0.18 0.07 | 0.00 0.57 | 0.59 0.20", "O1 | -1.44 -0.47 1.09 | -0.06 -0.19 0.11 | 0.00 0.17 | -0.69 -0.83", "O2 | -1.69 1.25 -0.03 | 0.09 -0.13 0.00 | 0.00 0.11 | -0.73 -0.82", "Sn1 | 1.94 0.78 -2.04 | 0.01 -0.02 -0.01 | 0.00 0.00 | 2.58 2.57", "Sn2 | 2.01 0.76 1.45 | -0.03 -0.01 0.00 | 0.00 0.00 | 2.58 2.58", "O3 | 0.41 2.05 1.29 | 0.06 0.08 0.04 | 0.00 0.03 | -1.26 -1.28", "O4 | -1.41 -0.94 -1.78 | -0.08 -0.01 -0.11 | 0.00 0.03 | -1.26 -1.28", "Sn3 | -0.57 -2.36 -0.49 | -0.07 0.22 0.04 | 0.00 0.02 | 2.52 2.56", "O5 | 2.66 1.49 -0.30 | 0.00 -0.03 0.00 | 0.00 0.00 | -1.27 -1.27", "Sn4 | -3.08 0.45 -1.99 | 0.04 0.02 0.02 | 0.00 0.01 | 2.59 2.60", "Sn5 | -0.42 -1.84 2.99 | -0.04 0.03 -0.04 | 0.00 0.01 | 2.61 2.62"]}, "curves_in_HSE06": {"columns": "x | Q in u½Å | the cell's energy in eV above its own minimum, of N_O(+5) | of N_O(+4). Brackets mark a point that the curve leaves out, as one charge's electrons are changing their state there or before it, and a dash one that wasn't obtained.", "points": ["-1.41 | -5.76 | 2.598 | –", "-1.04 | -4.22 | 1.399 | –", "-0.68 | -2.76 | 0.600 | –", "-0.33 | -1.34 | 0.141 | (1.832)", "0.00 | 0.00 | 0.000 | 1.341", "0.25 | 1.02 | 0.081 | 0.787", "0.50 | 2.04 | 0.321 | 0.361", "0.75 | 3.06 | 0.718 | 0.093", "1.00 | 4.07 | 1.257 | 0.000", "1.31 | 5.33 | (2.062) | 0.152", "1.61 | 6.56 | (2.836) | 0.614", "1.91 | 7.77 | (3.569) | 1.414", "2.21 | 9.01 | – | 2.605"]}, "host_crystal": {"primitive_cell_Å": ["0.0000 0.0000 3.2007", "4.7596 0.0000 0.0000", "0.0000 4.7596 0.0000"], "supercell_matrix": [[-2, 2, -1], [2, -1, -2], [-2, -2, 1]], "nearest_image_Å": 12.4, "means_over_directions_in_r²SCAN": {"optical_permittivity": 4.12, "static_permittivity": 11.2, "mean_longitudinal_optical_phonon_meV": 79}, "masses_of_one_band_and_valley_in_HSE06": {"electron": {"density_of_states": 0.23, "harmonic_mean": 0.23}, "hole": {"density_of_states": 1.4, "harmonic_mean": 1.4}}}, "notes_on_the_results": {"notes_with_values_in_HSE06_unless_they_name_another_method": ["In N_O(+5), N has left its site.", "The search for starts, in HSE06 or r²SCAN, met a state well under its own lowest N_O(+5), at this charge or another, in which the host had rearranged further or another defect had formed. That state wasn't taken as a start.", "In N_O(+4), N has left its site.", "The search for starts, in HSE06 or r²SCAN, met a state well under its own lowest N_O(+4), at this charge or another, in which the host had rearranged further or another defect had formed. That state wasn't taken as a start.", "In HSE06, DD-r²SCAN, HISS and r²SCAN the charge correction of N_O(+5) is large or fits poorly, so the level is less sure.", "In r²SCAN the level lies outside the gap, so one of the two charges would give up its carrier to a band.", "In r²SCAN the carrier changes its orbital on the defect between the minima. The curves keep to one orbital, so barriers beyond that change are less sure."]}, "run_times": ["HSE06 relaxation and search for lower electronic states in our DFT code, 3 runs (120 atoms): 17 to 27 s each on one H100.", "HSE06 in our DFT code: both charges' relaxations, the points of both curves, and the searches for lower electronic states (120 atoms): 118 s on one H100.", "HSE06 relaxation of the perfect supercell, and band edges in the primitive cell, in our DFT code (120 atoms): 16 s on one H200.", "HSE06 electron–phonon couplings with the band edges in our DFT code (120 atoms): 94 s on one H100.", "DD-r²SCAN in our DFT code: both charges' relaxations, the points of both curves, and the searches for lower electronic states (120 atoms): 168 s on one H100.", "DD-r²SCAN relaxation of the perfect supercell, and band edges in the primitive cell, in our DFT code (120 atoms): 12 s on one H200.", "HISS in our DFT code: both charges' relaxations, the points of both curves, and the searches for lower electronic states (120 atoms): 209 s on one H100.", "HISS relaxation of the perfect supercell, and band edges in the primitive cell, in our DFT code (120 atoms): 22 s on one H200.", "r²SCAN in our DFT code: both charges' relaxations, the points of both curves, and the searches for lower electronic states (120 atoms): 619 s on 32 vCPUs (AMD EPYC 9755).", "r²SCAN relaxation of the perfect supercell, and band edges in the primitive cell, in our DFT code (120 atoms): 14 s on 32 vCPUs (Intel Xeon)."]}